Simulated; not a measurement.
{"step": "Rh(hfac)(CO)2* → Rh(CF3C(O)CC(CF3)O)(CO)2* + H*", "covered_by": "CH3*, 10 in the cell, or 5.6 a nm²", "abbreviations": {"hfac": "hexafluoroacetylacetonate, C5HO2F6"}, "face": "Rh(211)", "about": "Part of a network of reactions for the thermal atomic layer deposition of Rh on itself. The slab was cut from the crystal at rev-vdW-DF2's lattice (a = 3.811 Å), and is 8.4 Å thick, with its lowest 50% of atoms held. It has (111) terraces three atoms wide, between (100) steps. In rev-vdW-DF2's tests of this slab with Cl, CO and an adatom, a finer k-mesh than the energies' moved an energy of adsorption by up to 0.02 eV (1.3%), a wider cell (where the site was the same) by 0.006 eV (0.4%), and more held layers by 0.03 eV (1.7%), where the percentages are of those energies' mean size. The clean slab has no moment in rev-vdW-DF2, but r²SCAN+rVV10 has a magnetic state that is 2 meV an atom lower, which isn't used.", "method": "Plane-wave PAW DFT in our DFT code. rev-vdW-DF2 made the structures and vibrations, from starts that learned potentials proposed, and r²SCAN+rVV10, optB88-vdW and RPBE are single points on those structures. optB88-vdW is close kin to rev-vdW-DF2, so their agreement shows little. RPBE has no dispersion, so it binds large fragments too weakly, to the slab and to each other. A star marks what is adsorbed. Energies are electronic, with no zero-point energy unless they say so. PET-MAD ran with D3 dispersion. The slab is Rh120, with its lowest 60 atoms held, in a cell of 1.78 nm² by 25 Å, with a dipole correction. Its k-mesh is 2×2 shifted for structures and 2×2 shifted for energies, which are extrapolated from a Gaussian smearing of 0.2 eV. Each energy had a search for lower electronic states. rev-vdW-DF2's also tested for a magnet, and the other methods have spin only where it found one. In a bond or a structure the slab's atoms are marked (s) and the layer's (l), and z is from the slab's highest atom under the layer alone. Atoms count as bonded within 1.22 times the sum of their covalent radii plus 0.1 Å, and hollows of different stacking aren't told apart. Wavenumbers are with the slab held still, so by the reduced mass the stretch of a bond to one of its atoms is too low, by up to about half where that atom is much the lighter. The layer is held still too, so the stretch of a heavy atom's bond to one of its light atoms can be several times too low. The layer's copies are spectators, and whatever the equation names is added to them. Every structure has that same count, which stay whole on the slab but are arranged anew, and its energy is taken against the layer alone, as its own search arranged it, which needn't be the lowest way. What is added can squeeze the spectators into the rest of a small cell, which can cost more than on a wide face at this coverage. Only a metal atom that is added, bare or in a complex, may bond to spectators, and not if one of its ligands is their like. Any other bond to one counts as another species, and so as another step. Whether such a layer would form, or last at a process's temperature, isn't tested here. Each reactant and product is at its lowest found, in a cell of its own with the whole layer. But Rh(hfac)(CO)2* was sought by landing the free molecule, so a lower form may lie behind a barrier. A path may pass through such a form, and the values still count from the given one.", "the_layer_alone_in_rev-vdW-DF2": {"copies_by_their_bonds": {"C to 1 Rh": 6, "C to 2 Rh; H to 1 Rh": 4}}, "search": "The learned potential PET-MAD began 18 scans and 40 guesses with the bonds half made, tried tops in 64 further arrangements of the spectators, and refined the lowest. DFT tried 2 of its lowest paths, and a lower one may exist. Moves between sites, of the spectators too, are taken to be faster than the step.", "known_errors": ["Against 15 barriers of small molecules on Ru, Rh, Ir and NiAl, derived from measurements (three are those of functionals that match molecular beams, one of them RPBE), the mean absolute error was 0.41 eV (46% of the mean size) in rev-vdW-DF2, 0.50 (55%) in r²SCAN+rVV10, 0.35 (39%) in optB88-vdW and 0.16 (18%) in RPBE. On average rev-vdW-DF2 put the 7 from the gas 0.56 eV (77%) too low, the 5 splittings on the surface 0.29 eV (31%) too low and the 3 recombinations 0.28 eV (22%) too high. In rev-vdW-DF2, 29 differences between them of over 0.2 eV (0.87 on average) were 58% off, and 86% had the right sign. So rev-vdW-DF2 missed our pass mark (0.2 eV and 25%, with differences under 50% off and 85% right in sign). RPBE met it. Trends between faces are barely tested. No measured case had a halogen, a precursor or a large ligand, or was on Mo or a silicide.", "In all 26 whole reactions that were checked against tabulated enthalpies (of metal halides, carbonyls and RuO₄), all four methods put the way from the gaseous precursor to the film too far uphill, by a mean 1.6 to 1.9 eV a molecule (47% to 57% of the mean size). Their spread doesn't show this error, and how it's shared among the steps is unknown.", "That check is of clean faces. Among spectators only two values were checked, water's binding among O on Ru and CO's barrier to burning among O on Rh (with 0.44 of a layer, against the measured 0.5), and the mean absolute error was 0.18 eV (20% of the mean size) in rev-vdW-DF2, 0.33 (37%) in r²SCAN+rVV10, 0.18 (21%) in optB88-vdW and 0.27 (30%) in RPBE. These are too few for a pass.", "A lower arrangement may exist. A fragment that is no step's reactant has seldom had such a start.", "Of 161 random states and tops on covered faces, a search twice as long from another seed found one lower by over 0.1 eV for 29 (18%), by 1.12 eV at most, and only a higher one for 25. It found one for 1 of the 2 that had none.", "In 14 random cases with no spin in the narrower cells, VASP's r²SCAN+rVV10 gave the saddles' heights over their two ends within 0.008 eV of this program's on average (1.0% of their mean size), and 0.04 eV at worst."], "outcome": "The top is a saddle that was converged on DFT's forces, with a negative curvature along its mode. DFT relaxations from its two sides gave the structures before and after it. Those could stop at 0.05 eV/Å, so either may be a shelf and no true minimum.", "top_above_the_reactants_eV": {"covered": {"rev-vdW-DF2": 1.0, "r²SCAN+rVV10": 0.88, "optB88-vdW": 1.09, "RPBE": 1.57, "range": "0.69 eV, 61% of their mean size (0.21 eV without RPBE)"}, "clean": {"rev-vdW-DF2": 1.41, "r²SCAN+rVV10": 1.39, "optB88-vdW": 1.52, "RPBE": 1.71}}, "top_above_the_free_molecule_eV": {"covered": {"rev-vdW-DF2": -0.87, "r²SCAN+rVV10": -1.78, "optB88-vdW": -0.74, "RPBE": 3.75, "range": "5.53 eV, 310% of their mean size (1.04 eV without RPBE)", "signs": "differ, but only by RPBE's"}, "clean": {"rev-vdW-DF2": -2.63, "r²SCAN+rVV10": -3.41, "optB88-vdW": -2.56, "RPBE": 0.2}}, "rise_of_the_top_from_the_clean_face_eV": {"rev-vdW-DF2": 1.76, "r²SCAN+rVV10": 1.63, "optB88-vdW": 1.83, "RPBE": 3.55, "range": "1.92 eV, 88% of their mean size (0.20 eV without RPBE)", "signs": "agree"}, "entrance": "PET-MAD pressed the molecule through the layer onto the slab and lifted it off in several ways, and DFT relaxed only the highest point of the lowest one or two, with the height of its centre held and springs that keep its bonds from stretching far, which can raise it. A point whose layer then moved by over 0.8 Å is passed over, so the easiest way in may be lower. It lay 4.1 Å from the slab, and at -0.34 eV against the free molecule in rev-vdW-DF2. So no clear barrier over the gas was seen, but the potential may hide one further in. The layer moved by up to 0.6 Å in that relaxation, so a point further in may lie higher.", "rates": {"about": "By transition-state theory, at kT/h over the highest in free energy of the top and the two sides, with no tunnelling, diffusion or count of equivalent paths. Where two fragments meet, a constant is per site, and is to be multiplied by both coverages. The adsorbate's atoms vibrate harmonically on a rigid slab, with imaginary modes and those under 50 cm⁻¹ raised to that, which understates the entropy of what is loosely bound. They leave out the layer's own vibrations and the entropy of its arrangements. The products apart have no energy here, so no rise to them is counted.", "°C": [200, 300, 400], "forward": {"rev-vdW-DF2_zero_point_change_to_the_top_eV": -0.15, "rev-vdW-DF2_prefactor_over_the_top_at_300_°C_per_s": "9.1e+11", "log10_rate_constant_per_s": {"rev-vdW-DF2": [2.8, 4.4, 5.6], "r²SCAN+rVV10": [4.2, 5.6, 6.6], "optB88-vdW": [1.9, 3.7, 5.0], "RPBE": [-3.2, -0.5, 1.4], "range": [7.4, 6.1, 5.2], "range_without_RPBE": [2.3, 1.9, 1.6]}}, "from_the_gas": {"about": "Of an ideal gas that is trapped at every collision, and then either leaves or takes this step, on 15 sites a nm². It assumes a free way to where the path begins, which may be a ready hole in the layer, so the real chance may be orders of magnitude lower.", "collisions_per_site_and_s_at_10_Pa": [4200.0, 3800.0, 3500.0], "log10_chance_per_collision_if_the_way_in_is_free": {"rev-vdW-DF2": [0.0, 0.0, -0.1], "r²SCAN+rVV10": [0.0, 0.0, 0.0], "optB88-vdW": [0.0, -0.1, -0.5], "RPBE": [-45.4, -38.7, -33.9], "range": [45.4, 38.7, 33.9], "range_without_RPBE": [0.0, 0.1, 0.5]}}}, "in_rev-vdW-DF2": {"apart": {"Rh(hfac)(CO)2*": "Rh to 5 Rh; C to 1 Rh (×3); C to 2 Rh"}, "along_the_path": {"before": {"eV_against_the_top_on_the_structures_mesh": -0.46, "parting_C8–H9_Å": 1.13, "bonded": "Rh to 5 Rh; C to 1 Rh (×4); C to 2 Rh; H to 1 Rh; O to 1 Rh"}, "top": {"eV_against_the_top_on_the_structures_mesh": 0.0, "parting_C8–H9_Å": 1.66, "bonded": "Rh to 5 Rh; C to 1 Rh (×4); C to 2 Rh; H to 1 Rh; O to 1 Rh"}, "after": {"eV_against_the_top_on_the_structures_mesh": -0.49, "parting_C8–H9_Å": 2.7, "bonded": "Rh to 5 Rh; C to 1 Rh (×4); C to 2 Rh; H to 2 Rh; O to 1 Rh"}}, "at_the_top": {"bonds_to_the_slab_Å": {"Rh1–Rh(s)": [2.64, 2.69, 2.7, 2.76, 2.81], "C2–Rh(s)": [1.99], "C4–Rh(s)": [2.03], "C7–Rh(s)": [2.33], "C8–Rh(s)": [2.02, 2.09], "H9–Rh(s)": [1.61], "C10–Rh(s)": [2.21], "O11–Rh(s)": [2.07]}, "own_bonds_Å": {"Rh1–C2": 1.99, "C2–O3": 1.19, "Rh1–C4": 2.02, "C4–O5": 1.18, "Rh1–O6": 2.15, "O6–C7": 1.29, "C7–C8": 1.46, "C8–C10": 1.51, "Rh1–O11": 2.37, "C10–O11": 1.38, "C10–C12": 1.55, "C12–F13": 1.36, "C12–F14": 1.35, "C12–F15": 1.35, "C7–C16": 1.55, "C16–F17": 1.36, "C16–F18": 1.36, "C16–F19": 1.34}, "bader_charge_e": -1.23, "bader_charges_e": {"Rh1": 0.52, "C2": 0.82, "O3": -1.1, "C4": 0.85, "O5": -1.09, "O6": -1.0, "C7": 0.73, "C8": -0.21, "C10": 0.5, "O11": -0.95, "C12": 1.73, "F13": -0.65, "F14": -0.61, "F15": -0.65, "C16": 1.75, "F17": -0.62, "F18": -0.65, "F19": -0.62}, "work_function_eV": {"the_layer_alone": 4.57, "with_it": 5.28}, "wavenumbers_cm-1": "767i 45 61 65 74 82 93 98 102 107 122 132 150 167 185 193 221 233 242 262 284 313 348 372 374 390 406 413 427 436 445 473 488 506 513 521 555 581 608 624 668 724 778 848 953 1022 1042 1069 1082 1098 1134 1157 1236 1309 1754 1799 1912", "to_the_nearest_spectators_Å": ["F13–H(l) 2.30", "F15–H(l) 2.37", "F18–H(l) 2.47"], "structure_Å": "Rh1 0.00 0.00 0.87; C2 -0.24 -1.93 1.25; O3 0.31 -2.67 2.00; C4 1.95 -0.20 1.37; O5 2.58 -0.50 2.31; O6 -1.00 0.65 2.67; C7 -2.02 1.34 2.27; C8 -1.91 2.37 1.24; H9 -3.11 3.44 1.64; C10 -0.61 3.09 1.00; O11 0.52 2.31 1.00; C12 -0.40 4.15 2.11; F13 0.73 4.88 1.93; F14 -0.26 3.53 3.31; F15 -1.42 5.03 2.25; C16 -3.23 1.32 3.23; F17 -3.32 2.52 3.87; F18 -4.42 1.13 2.60; F19 -3.10 0.37 4.17; Rh(s) -0.30 1.15 -1.55; Rh(s) 0.28 -1.49 -1.43; Rh(s) 2.18 0.23 -0.60; Rh(s) -2.46 0.74 0.06; Rh(s) -1.91 -1.94 0.15; Rh(s) -3.14 3.40 0.03; Rh(s) -0.83 3.78 -1.09; Rh(s) 1.58 2.86 -0.70; H(l) 2.41 6.40 2.36; H(l) -0.83 7.15 1.37; H(l) -6.00 2.72 1.57"}}, "notes": ["In RPBE the reactant lies above the free molecule at this structure, so barriers and rates from that state mean little there."], "run_times": ["a search for a fragment's layers with the learned potential PET-MAD (240 atoms): 11,881 s on 16 vCPUs (Intel Xeon).", "anneals by molecular dynamics, and relaxations with a learned potential, and not DFT (160 atoms): 40 s on one shared H100.", "relaxations with a learned potential, and not DFT (160 atoms): 2 s on one shared H100.", "rev-vdW-DF2 relaxation of a slab in our DFT code, 4 runs (160 atoms): 486 to 2,025 s each on 16 vCPUs (AMD EPYC, Intel Xeon).", "rev-vdW-DF2 single point on a slab in our DFT code, with a search for lower electronic states, 3 runs (160 to 179 atoms): 247 to 825 s each on 16 vCPUs (Intel Xeon).", "a search for a fragment's poses with the learned potential PET-MAD (139 atoms): 3,197 s on 16 vCPUs (Intel Xeon).", "a search for a step's saddles with the learned potential PET-MAD, 2 runs (139 to 179 atoms): 1,979 to 2,450 s each on 16 vCPUs (AMD EPYC).", "a search for a fragment's poses among spectators with the learned potential PET-MAD (179 atoms): 2,241 s on 16 vCPUs (AMD EPYC).", "rev-vdW-DF2 search for a saddle and its ends in our DFT code, with the learned potential PET-MAD choosing the steps (179 atoms): 2,293 s on 16 vCPUs (Intel Xeon).", "r²SCAN+rVV10 single point on a slab in our DFT code, with a search for lower electronic states, 2 runs (160 to 179 atoms): 367 to 730 s each on 16 vCPUs (AMD EPYC, Intel Xeon).", "optB88-vdW single point on a slab in our DFT code, with a search for lower electronic states, 2 runs (160 to 179 atoms): 191 to 315 s each on 16 vCPUs (Intel Xeon).", "RPBE single point on a slab in our DFT code, with a search for lower electronic states, 2 runs (160 to 179 atoms): 88 to 114 s each on 16 vCPUs (AMD EPYC, Intel Xeon).", "rev-vdW-DF2 force constants of an adsorbate by finite differences in our DFT code, 4 runs (179 atoms): 1,381 to 2,800 s each on 16 vCPUs (AMD EPYC, Intel Xeon)."]}